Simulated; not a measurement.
{"formula": "Ba8RhAu2", "space_group": "C2/m", "property": "orbital make-up of the electronic states", "method": {"name": "r²SCAN+rVV10, with Löwdin's projections of the states", "program": "our DFT code", "known_error": "In our tests on 61 crystals, our DFT code and VASP agreed within 0.05 eV on a centre and 1 point on a share nine times in ten, but another choice of orbitals often changes a share by 10 to 60% of itself, and typically moves a centre by 0.1 eV, or by 0.3 for an early metal's d and 0.7 for a metal's p."}, "notes": ["Our DFT code projects the states on free atoms' orbitals, made orthogonal by Löwdin's method, and our own script averages over energy, so counts and shares are approximate.", "A shell's centre is the mean energy of the middle 80% of its filled states, over all its element's atoms, and its marks are the means around their 10% and 90% points. Its count includes its share of the bonds, so a formally empty shell has one too.", "Energies are from the Fermi level, and states are counted down to −12 eV, or −17 for Ba 5p. A shell may have gaps between its marks, so its centre is a mean and needn't be a level. Weight in a distant band can pull a mark far out, and the centre too.", "Densities of states are of both spins, and are converged to about 5%, except beside narrow peaks and in dips. Those at the Fermi level are averaged over about 0.1 eV, so beside a steep edge they take in its tail.", "The rest of the states lies in shells that aren't named, such as most elements' outer s, or in no orbital, as between the atoms. Most metals' empty p shells aren't projected on, so their neighbours' counts and shares take in part of that weight.", "The empty d shell of Ba is projected on for the shares, and not for the counts.", "The d shell of Ba is wide enough to take in part of the neighbours' states, so its weight at the Fermi level can be too high.", "These states are calculated without spin–orbit coupling, which would split Au 5d and Ba 5p."], "structure": {"cell": {"a": 31.04, "b": 4.642, "c": 7.937, "beta": 104.71}, "sites": [["Ba", "4i", 0.0578, 0, 0.3624], ["Ba", "4i", 0.1882, 0, 0.8552], ["Ba", "4i", 0.309, 0, 0.6446], ["Ba", "4i", 0.4451, 0, 0.1037], ["Rh", "2a", 0, 0, 0], ["Au", "4i", 0.2508, 0, 0.2468]], "relaxed_in": "r²SCAN+rVV10", "starting_structure": "a calculated one from the Alexandria database"}, "values": {"filled_shells": {"Ba 5p": {"electrons_per_atom": 6.0, "centre_eV": -14.47, "lower_mark_eV": -14.7, "upper_mark_eV": -14.0}, "Rh 4d": {"electrons_per_atom": 9.1, "centre_eV": -1.83, "lower_mark_eV": -2.1, "upper_mark_eV": -1.5}, "Au 5d": {"electrons_per_atom": 9.8, "centre_eV": -5.09, "lower_mark_eV": -5.2, "upper_mark_eV": -5.0}}, "states_at_the_fermi_level_per_eV_per_atom": 0.86, "mean_states_per_eV_per_atom_in_ranges_from_the_fermi_level": {"−1.5 to 0 eV": 0.69, "−0.3 to 0 eV": 0.67, "0 to 0.3 eV": 0.97, "0 to 1.5 eV": 1.59}, "shares_at_the_fermi_level_percent": {"Ba 5d": 70, "Rh 4d": 1, "Au 5d": 1, "the rest": 29}, "states_at_the_fermi_level_per_eV_per_atom_of_its_element": {"Ba 5d": 0.83, "Rh 4d": 0.11, "Au 5d": 0.025}}, "ground_state": {"method": "r²SCAN+rVV10", "program": "our DFT code", "energy_above_hull_meV_per_atom": 28, "magnetic_order": "none"}, "notes_on_the_results": {"notes": ["Within 1.5 eV of the Fermi level the density of states, per eV and atom and averaged over about 0.1 eV, is highest (2.31) at +0.90 eV. Within 1.5 eV of the Fermi level it is lowest (0.42) at −1.40 eV."]}, "run_times": {"this_property": ["Our DFT code, r²SCAN+rVV10 single point with density of states, 2 runs (11 atoms, 320 k-points, 1,764-point k-mesh for the density of states): 2.8 to 3.2 min each on 16 vCPUs (AMD EPYC).", "Of these, the runs added for the analysis of the shells (methods run: r²SCAN+rVV10) used 45 vCPU-minutes.", "Of these, the runs added for the analysis of the Fermi level (methods run: r²SCAN+rVV10) used 51 vCPU-minutes.", "A calculation may also rest on runs that weren't added for it."]}}